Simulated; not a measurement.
{"formula": "Pt2TiGa", "space_group": "P6_3/mmc", "property": "relaxed structure and formation energy", "method": {"name": "r²SCAN", "program": "our DFT code", "known_error": "On alloys and other crystals with few anions or none in our tests, it missed measured formation enthalpies by 0.05 eV per atom and volumes by 1.5% on average. Its competing phases and elements may have used any of our builds. Put on one zero, their energies agreed within 0.13 meV per atom in nine of ten, but about one magnetic run in fifty ended in another state."}, "notes": ["A learned potential took the relaxation's first steps, and DFT finished it. No distortion of lower symmetry was looked for, except any that an order of spins or orbitals brings, so the crystal may be unstable against one.", "The values with spin–orbit coupling rest on a further run, with no atom moved. All the others leave it out. In our tests on six compounds, our DFT code and VASP differed by 0.01 eV per atom on average in the coupling's effect on the formation energy.", "The hull is built from a list of measured and predicted phases of these elements, in the same method. Most of those were relaxed by a learned potential and then loosely by DFT, which in a few left the potential's cell as it was.", "In our tests the cohesive energies of 22 transition metals missed by 0.4 eV per atom on average, and a compound carries its elements' errors in proportion.", "The states at the Fermi level are averaged over about 0.1 eV.", "The formation energy is relative to fcc Pt, ω-Ti (lower in r²SCAN than its usual form) and α-Ga."], "values": {"formation_energy_eV_per_atom": -0.897, "energy_above_hull_meV_per_atom": 0, "cohesive_energy_eV_per_atom": 5.62, "band_gap_eV": 0.0, "states_at_fermi_level_per_eV_per_atom": 0.48, "unenhanced_sommerfeld_coefficient_mJ_per_K2_per_mol_of_atoms": 1.12, "density_g_per_cm3": 13.18, "volume_Å3_per_atom": 16.0, "magnetic_order": "none", "formation_energy_with_spin_orbit_eV_per_atom": -0.884, "band_gap_with_spin_orbit_eV": 0.0, "states_at_fermi_level_with_spin_orbit_per_eV_per_atom": 0.47, "dimensions_of_bonding": 3, "is_polar": false, "nearest_neighbours_Å": {"Pt–Ga": 2.54, "Pt–Ti": 2.78}, "neighbours": {"Pt": "3 Ga at 2.54 Å, 4 Pt (1 at 2.69 and 3 at 2.85 Å) and 4 Ti (3 at 2.78 and 1 at 2.82 Å)", "Ti": "8 Pt (6 at 2.78 and 2 at 2.82 Å) and 6 Ga at 3.20 Å", "Ga": "6 Pt at 2.54 Å and 6 Ti at 3.20 Å"}, "lowest_mixture_of_other_formulas": [{"formula": "Ti3Pt5", "space_group": "Ibam", "share_of_atoms": 0.4, "formation_energy_eV_per_atom": -1.021, "structure_is_from": "the Materials Project"}, {"formula": "PtGa", "space_group": "P6_3/mmc", "share_of_atoms": 0.3, "formation_energy_eV_per_atom": -0.708, "structure_is_from": "Alexandria"}, {"formula": "TiPtGa", "space_group": "P-62c", "share_of_atoms": 0.3, "formation_energy_eV_per_atom": -0.909, "structure_is_by_analogy": true}], "energy_above_that_mixture_meV_per_atom": -3}, "structure": {"cell": {"a": 4.21, "c": 8.337}, "sites": [["Pt", "4f", "1/3", "2/3", 0.5887], ["Ti", "2c", "1/3", "2/3", 0.25], ["Ga", "2a", 0, 0, 0]], "relaxed_in": "r²SCAN", "before_relaxation": {"source": "a calculated one from the Alexandria database", "space_group": "P6_3/mmc", "cell": {"a": 4.247, "c": 8.382}, "sites": [["Pt", "4f", "1/3", "2/3", 0.5891], ["Ti", "2c", "1/3", "2/3", 0.25], ["Ga", "2a", 0, 0, 0]]}}, "notes_on_the_results": {"notes": ["Another structure of this formula, one built by analogy with a form of TiPt₂Zn, in space group Pmmn, is level with the crystal, and its volume is about 6% smaller.", "The relaxed crystal is itself among the listed phases, one from Alexandria.", "No lower state came from starting with parallel or opposed spins."]}, "run_times": {"relaxation_and_ground_state": ["The learned potential PET-MAD, first guess at the structure, which DFT may not use (8 atoms): 19 s on 4 vCPUs (AMD EPYC).", "Our DFT code, r²SCAN single point, 11 runs: from 4 s (8 atoms, 81 k-points, spin-polarised) to 57 s (16 atoms, 250 k-points, spin-polarised, light settings) on 4 vCPUs, summing to 3.1 min.", "Our DFT code, r²SCAN single point (16 atoms, 243 k-points, spin-polarised, light settings): 42 s on 16 vCPUs (AMD EPYC).", "Our DFT code, r²SCAN relaxation (8 atoms, 405 k-points, 5 steps): 17 s on 4 vCPUs (Intel Xeon Platinum 8488C).", "Our DFT code, r²SCAN single point with band energies (8 atoms, 500 k-points, bands at 158 k-points): 33 s on 4 vCPUs (Intel Xeon Platinum 8488C).", "Our DFT code, r²SCAN single point with density of states (8 atoms, 196 k-points, 1,568-point k-mesh for the density of states): 16 s on 4 vCPUs (Intel Xeon Platinum 8488C).", "Our DFT code, r²SCAN+SOC single point with density of states (8 atoms, 196 k-points, 1,568-point k-mesh for the density of states): 28 s on 4 vCPUs (AMD EPYC 9R45).", "Together these used 31 vCPU-minutes."]}}